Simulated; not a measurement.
{"formula": "Na2BaVSe4", "space_group": "I-42m", "property": "orbital make-up of the electronic states", "method": {"name": "r²SCAN+rVV10, with Löwdin's projections of the states", "program": "our DFT code", "known_error": "In our tests on 61 crystals, our DFT code and VASP agreed within 0.05 eV on a centre and 1 point on a share nine times in ten, but another choice of orbitals often changes a share by 10 to 60% of itself, and typically moves a centre by 0.1 eV, or by 0.3 for an early metal's d and 0.7 for a metal's p."}, "notes": ["Our DFT code projects the states on free atoms' orbitals, made orthogonal by Löwdin's method, and our own script averages over energy, so counts and shares are approximate.", "A shell's centre is the mean energy of the middle 80% of its filled states, over all its element's atoms, and its marks are the means around their 10% and 90% points. Its count includes its share of the bonds, so a formally empty shell has one too.", "Energies are from the Fermi level, and states are counted down to −17 eV. A shell may have gaps between its marks, so its centre is a mean and needn't be a level. Weight in a distant band can pull a mark far out, and the centre too.", "Densities of states are of both spins, and are converged to about 5%, except beside narrow peaks and in dips. Those at the Fermi level are averaged over about 0.1 eV, so beside a steep edge they take in its tail.", "The rest of the states lies in shells that aren't named, such as most elements' outer s, or in no orbital, as between the atoms. Most metals' empty p shells aren't projected on, so their neighbours' counts and shares take in part of that weight.", "The empty d shell of Ba is projected on for the shares, and not for the counts.", "The d shell of Ba is wide enough to take in part of the neighbours' states, so its weight at the Fermi level can be too high.", "These states are calculated without spin–orbit coupling, which would split Ba 5p and Se 4p.", "The remaining notes are on the crystal's structure and ground state.", "Without a U, r²SCAN+rVV10 can turn an insulating sulfide or selenide with moments into a metal, as r²SCAN did GaV₄S₈ in our tests, though most such metals had no gap in HSE06 either.", "r²SCAN+rVV10 can give a metal moments that are too large, or that the real one lacks, and can choose the wrong order."], "caution": "The crystal's structure or ground state is in some doubt; see the notes after the results.", "values": {"filled_shells": {"Ba 5p": {"electrons_per_atom": 6.0, "centre_eV": -13.52, "lower_mark_eV": -13.8, "upper_mark_eV": -12.5}, "V 3d": {"electrons_per_atom": 3.6, "centre_eV": -2.56, "lower_mark_eV": -4.6, "upper_mark_eV": -0.3}, "Se 4p": {"electrons_per_atom": 5.0, "centre_eV": -2.61, "lower_mark_eV": -3.7, "upper_mark_eV": -1.5}}, "states_at_the_fermi_level_per_eV_per_atom": 0.2, "mean_states_per_eV_per_atom_in_ranges_from_the_fermi_level": {"−1.5 to 0 eV": 0.21, "−0.3 to 0 eV": 0.32, "0 to 0.3 eV": 0.23, "0 to 1.5 eV": 0.41}, "shares_at_the_fermi_level_percent": {"V 3d": 63, "Se 4p": 29, "Ba 5d": 4, "the rest": 4}, "states_at_the_fermi_level_per_eV_per_atom_of_its_element": {"Ba 5d": 0.062, "V 3d": 1.03, "Se 4p": 0.12}}, "structure": {"cell": {"a": 7.429, "c": 8.095}, "sites": [["Na", "4d", 0, 0.5, 0.25], ["Ba", "2a", 0, 0, 0], ["V", "2b", 0, 0, 0.5], ["Se", "8i", 0.1882, 0.1882, 0.344]], "relaxed_in": "r²SCAN+rVV10", "starting_structure": "a calculated one from the Alexandria database"}, "ground_state": {"method": "r²SCAN+rVV10", "program": "our DFT code", "energy_above_hull_meV_per_atom": 62, "magnetic_order": "ferromagnetic", "kind_of_order_is_decided_in_this_method": false}, "notes_on_the_results": {"notes": ["Within 1.5 eV of the Fermi level the density of states, per eV and atom and averaged over about 0.1 eV, is highest (1.33) at +1.35 eV. Unaveraged, it is under 0.002, as in a gap or a very light band, from about −0.92 to −0.67 eV.", "The remaining notes are on the crystal's structure and ground state.", "The magnetic order is undecided, since the lowest states are too close to rank with confidence.", "The gap depends on the order: in r²SCAN+rVV10 and on the same k-points, another state, with opposed spins and no net moment, has a gap of 0.27 eV.", "The V ions lie on a symmetry axis and, by a rough count from the net moment, may have their d level partly filled, and no run started from a Jahn–Teller distortion that alternates from ion to ion. So r²SCAN+rVV10 could have missed a gap that needs such a distortion, or an order of the orbitals or charges."]}, "run_times": {"this_property": ["Our DFT code, r²SCAN+rVV10 single point with density of states, 2 runs (8 atoms, 7×7×7 k-mesh, 13×13×13 k-mesh for the density of states, spin-polarised): 97 s to 1.9 min each on 16 vCPUs (Intel Xeon).", "Of these, the runs added for the analysis of the shells (methods run: r²SCAN+rVV10) used 26 vCPU-minutes.", "Of these, the runs added for the analysis of the Fermi level (methods run: r²SCAN+rVV10) used 30 vCPU-minutes.", "A calculation may also rest on runs that weren't added for it."]}}